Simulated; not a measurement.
{"formula": "CaInAlS4", "space_group": "Cmcm", "property": "electronic permittivity and Born charges", "method": {"name": "HSE06 perturbation theory, with the ions held, on the structure from r²SCAN", "program": "dft", "known_error": "In our tests of HSE06 on 19 crystals without moments, the electronic permittivity was typically 2% from the measured one, and at worst 35% too low."}, "notes": ["The indices and the reflectance, at normal incidence, hold well below the gap and above the vibrations, and the polarisability is by Clausius and Mossotti's relation. A single permittivity is a mean over directions, and the single index and the reflectance follow from the mean electronic permittivity. The principal indices are listed lowest first, and the birefringence is their spread.", "Tensors have x along a and y in the plane of a and b, and a Born tensor is that of the atom at its site's listed position, with a row for each direction of the field. An element's sites are numbered in the structure's order.", "The structure's stability wasn't tested in HSE06.", "The remaining notes are on the crystal's structure and ground state.", "The gap in r²SCAN is typically 20 to 30% too narrow, by our tests."], "caution": "Some of these results are doubtful; see the notes after them.", "values": {"electronic_permittivity": 4.53, "refractive_index": 2.13, "principal_refractive_indices": [2.052, 2.147, 2.186], "birefringence": 0.134, "reflectance_below_the_gap": 0.13, "electronic_polarisability_Å3_per_formula_unit": 21.9, "electronic_permittivity_tensor": [[4.21, 0, 0], [0, 4.61, 0], [0, 0, 4.78]], "born_charges_e": [{"site": "Ca", "mean": 2.62, "tensor": [[2.96, 0, 0], [0, 2.78, -0.22], [0, 0.11, 2.12]]}, {"site": "In", "mean": 2.75, "tensor": [[2.28, 0, 0], [0, 2.83, 0], [0, 0, 3.14]]}, {"site": "Al", "mean": 2.49, "tensor": [[1.89, 0, 0], [0, 2.64, 0], [0, 0, 2.94]]}, {"site": "S1", "mean": -1.95, "tensor": [[-0.91, 0, 0], [0, -2.25, -0.12], [0, -0.16, -2.67]]}, {"site": "S2", "mean": -1.99, "tensor": [[-2.65, 0.01, 0], [0.08, -1.87, 0], [0, 0, -1.43]]}]}, "structure": {"cell": {"a": 7.555, "b": 11.586, "c": 7.733}, "sites": [["Ca", "4a", 0, 0, 0], ["In", "4c", 0, 0.3543, 0.25], ["Al", "4c", 0, 0.6413, 0.25], ["S", "8f", 0, 0.242, 0.5186], ["S", "8g", 0.2287, 0.5123, 0.25]], "relaxed_in": "r²SCAN", "starting_structure": "a calculated one from the Alexandria database"}, "ground_state": {"method": "r²SCAN", "program": "dft", "energy_above_hull_meV_per_atom": 35, "magnetic_order": "none"}, "notes_on_the_results": {"notes": ["Those differ slightly, which adds to the error of any difference between the runs, and can by itself fail a check.", "The field's k-mesh was a little too coarse. So HSE06's response is corrected by two thirds of the change that r²SCAN shows from that mesh to a converged one, since HSE06's electronic permittivity changed by about that share in our tests. Uncorrected, the mean electronic permittivity is 4.46."]}, "run_times": {"this_property": ["HSE06 single point (14 atoms, 16 k-points): 13 s on 16 vCPUs (AMD EPYC).", "HSE06 DFPT permittivity and Born charges with their ground state (14 atoms, 16 k-points): 13 min on 16 vCPUs (AMD EPYC).", "r²SCAN DFPT permittivity and Born charges with their ground state (14 atoms, 16 k-points): 25 s on 16 vCPUs (AMD EPYC).", "r²SCAN DFPT permittivity and Born charges with their ground state (14 atoms, 48 k-points, further k-points of its own for the field's response): 32 s on 16 vCPUs (AMD EPYC).", "Together these used 3.7 vCPU-hours."]}}